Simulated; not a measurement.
{"formula": "Y2NCl3", "space_group": "C2/m", "property": "infrared spectrum", "method": {"name": "r²SCAN, from the harmonic vibrations at Γ and the Born charges", "program": "dft", "known_error": "In our tests of r²SCAN on 200 measured infrared and Raman lines of 41 crystals, half of the frequencies were within 1.6% and nine in ten within 7%, soft ones worst, but no intensity was compared with a measurement."}, "notes": ["By symmetry, the optical modes are 12Ag + 6Bg, seen in Raman spectra alone; and 5Au + 10Bu, seen in infrared spectra alone.", "Only a few kinds of bond are examined in naming a mode's motion, so it may also stretch others.", "The lines are at their harmonic, transverse frequencies. Stability away from Γ wasn't calculated. Intensities are areas, averaged over directions and for a mole of the formula as it's written. A relative one has the largest as 100, and is null where symmetry forbids the line. Brackets give the direction of the field that is absorbed. Only the main shares of the kinetic energy are given.", "The remaining notes are on the crystal's structure and ground state.", "The gap of a halide in r²SCAN is typically 25 to 35% too narrow, by our tests."], "caution": "The crystal's structure or ground state is in some doubt; see the notes after the results.", "structure": {"cell": {"a": 15.833, "b": 3.828, "c": 10.555, "beta": 120.33}, "sites": [["Y", "4i", 0.0872, 0, 0.454], ["Y", "4i", 0.3634, 0, 0.2075], ["N", "4i", 0.0761, 0, 0.6567], ["Cl", "4i", 0.1637, 0, 0.0131], ["Cl", "4i", 0.2743, 0, 0.3852], ["Cl", "4i", 0.4497, 0, 0.7532]], "relaxed_in": "r²SCAN", "starting_structure": "a measured one from the Crystallography Open Database"}, "values": {"infrared_active_lines": 15, "strongest_line_cm-1": 393, "its_intensity_km_per_mol": 1071, "total_intensity_km_per_mol": 2995, "highest_polar_longitudinal_frequency_cm-1": 608, "lines": [{"frequency_cm-1": 80, "symmetry": "Ag", "relative_intensity": null, "raman_active": true, "kinetic_energy": "Y 74%, Cl 24%"}, {"frequency_cm-1": 87, "symmetry": "Bg", "relative_intensity": null, "raman_active": true, "kinetic_energy": "Y 77%, Cl 17%"}, {"frequency_cm-1": 96, "symmetry": "Au (∥ b)", "relative_intensity": 0, "raman_active": false, "kinetic_energy": "Cl 84%, Y 16%"}, {"frequency_cm-1": 102, "symmetry": "Bg", "relative_intensity": null, "raman_active": true, "kinetic_energy": "Y 63%, Cl 37%"}, {"frequency_cm-1": 113, "symmetry": "Bu (⊥ b)", "relative_intensity": 0, "raman_active": false, "kinetic_energy": "Y 52%, Cl 46%"}, {"frequency_cm-1": 123, "symmetry": "Ag", "relative_intensity": null, "raman_active": true, "kinetic_energy": "Cl 64%, Y 36%"}, {"frequency_cm-1": 132, "symmetry": "Au (∥ b)", "relative_intensity": 14, "raman_active": false, "kinetic_energy": "Y 74%, Cl 26%"}, {"frequency_cm-1": 137, "symmetry": "Bg", "relative_intensity": null, "raman_active": true, "kinetic_energy": "Cl 91%"}, {"frequency_cm-1": 151, "symmetry": "Bu (⊥ b)", "relative_intensity": 7, "raman_active": false, "kinetic_energy": "Cl 80%, Y 19%"}, {"frequency_cm-1": 159, "symmetry": "Ag", "relative_intensity": null, "raman_active": true, "kinetic_energy": "Cl 58%, Y 41%"}, {"frequency_cm-1": 169, "symmetry": "Bu (⊥ b)", "relative_intensity": 5, "raman_active": false, "kinetic_energy": "Cl 76%, Y 24%"}, {"frequency_cm-1": 171, "symmetry": "Ag", "relative_intensity": null, "raman_active": true, "kinetic_energy": "Cl 71%, Y 29%"}, {"frequency_cm-1": 180, "symmetry": "Bg", "relative_intensity": null, "raman_active": true, "kinetic_energy": "Cl 92%"}, {"frequency_cm-1": 186, "symmetry": "Au (∥ b)", "relative_intensity": 0, "raman_active": false, "kinetic_energy": "Cl 99%"}, {"frequency_cm-1": 186, "symmetry": "Bu (⊥ b)", "relative_intensity": 6, "raman_active": false, "kinetic_energy": "Cl 72%, Y 28%"}, {"frequency_cm-1": 194, "symmetry": "Ag", "relative_intensity": null, "raman_active": true, "kinetic_energy": "Cl 73%, Y 27%"}, {"frequency_cm-1": 198, "symmetry": "Ag", "relative_intensity": null, "raman_active": true, "kinetic_energy": "Cl 77%, Y 23%"}, {"frequency_cm-1": 205, "symmetry": "Bu (⊥ b)", "relative_intensity": 11, "raman_active": false, "kinetic_energy": "Cl 50%, Y 49%"}, {"frequency_cm-1": 217, "symmetry": "Ag", "relative_intensity": null, "raman_active": true, "kinetic_energy": "Cl 93%"}, {"frequency_cm-1": 220, "symmetry": "Bu (⊥ b)", "relative_intensity": 11, "raman_active": false, "kinetic_energy": "Cl 86%"}, {"frequency_cm-1": 228, "symmetry": "Ag", "relative_intensity": null, "raman_active": true, "kinetic_energy": "Cl 59%, Y 39%"}, {"frequency_cm-1": 231, "symmetry": "Au (∥ b)", "relative_intensity": 9, "raman_active": false, "kinetic_energy": "Cl 55%, Y 44%"}, {"frequency_cm-1": 233, "symmetry": "Bu (⊥ b)", "relative_intensity": 10, "raman_active": false, "kinetic_energy": "Cl 82%, Y 18%"}, {"frequency_cm-1": 234, "symmetry": "Bg", "relative_intensity": null, "raman_active": true, "kinetic_energy": "Cl 60%, Y 40%"}, {"frequency_cm-1": 247, "symmetry": "Ag", "relative_intensity": null, "raman_active": true, "kinetic_energy": "Y 53%, Cl 47%"}, {"frequency_cm-1": 265, "symmetry": "Bu (⊥ b)", "relative_intensity": 3, "raman_active": false, "kinetic_energy": "Y 64%, Cl 32%"}, {"frequency_cm-1": 285, "symmetry": "Ag", "relative_intensity": null, "raman_active": true, "kinetic_energy": "Y 66%, Cl 34%"}, {"frequency_cm-1": 354, "symmetry": "Bg", "relative_intensity": null, "raman_active": true, "kinetic_energy": "N 92%", "motion": "stretches Y–N"}, {"frequency_cm-1": 393, "symmetry": "Au (∥ b)", "relative_intensity": 100, "raman_active": false, "kinetic_energy": "N 94%", "motion": "stretches Y–N"}, {"frequency_cm-1": 454, "symmetry": "Ag", "relative_intensity": null, "raman_active": true, "kinetic_energy": "N 97%", "motion": "stretches Y–N"}, {"frequency_cm-1": 509, "symmetry": "Bu (⊥ b)", "relative_intensity": 63, "raman_active": false, "kinetic_energy": "N 89%", "motion": "stretches Y–N"}, {"frequency_cm-1": 565, "symmetry": "Bu (⊥ b)", "relative_intensity": 40, "raman_active": false, "kinetic_energy": "N 93%", "motion": "stretches Y–N"}, {"frequency_cm-1": 608, "symmetry": "Ag", "relative_intensity": null, "raman_active": true, "kinetic_energy": "N 96%", "motion": "stretches Y–N"}]}, "ground_state": {"method": "r²SCAN", "program": "dft", "energy_above_hull_meV_per_atom": 0, "magnetic_order": "none"}, "notes_on_the_results": {"notes": ["The Born charges, as means over directions and each element's atoms, are 3.23 for Y, −2.97 for N and −1.16 for Cl. A line's dipole needn't follow from the mean Born charges, since their principal values run from 2.37 to 4.42 for Y, from −3.64 to −2.26 for N and from −1.89 to −0.67 for Cl.", "The remaining notes are on the crystal's structure and ground state.", "Its volume ends 5% larger than in the measured structure from which it began, which is beyond the usual error."]}, "run_times": {"this_property": ["r²SCAN DFPT Γ-point phonons, permittivity and Born charges with their ground state (12 atoms, 60 k-points, further k-points of its own for the field's response): 58 s on 4 vCPUs (Intel Xeon 6975P-C)."]}}